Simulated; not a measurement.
{"formula": "Co2PdSe6", "space_group": "C2/m", "property": "orbital make-up of the electronic states", "method": {"name": "r²SCAN+rVV10, with Löwdin's projections of the states", "program": "our DFT code", "known_error": "In our tests on 61 crystals, our DFT code and VASP agreed within 0.05 eV on a centre and 1 point on a share nine times in ten, but another choice of orbitals often changes a share by 10 to 60% of itself, and typically moves a centre by 0.1 eV, or by 0.3 for an early metal's d and 0.7 for a metal's p."}, "notes": ["Our DFT code projects the states on free atoms' orbitals, made orthogonal by Löwdin's method, and our own script averages over energy, so counts and shares are approximate.", "A shell's centre is the mean energy of the middle 80% of its filled states, over all its element's atoms, and its marks are the means around their 10% and 90% points. Its count includes its share of the bonds, so a formally empty shell has one too.", "Energies are from the Fermi level, and states are counted down to −12 eV, or −17 for Se 4p. A shell may have gaps between its marks, so its centre is a mean and needn't be a level. Weight in a distant band can pull a mark far out, and the centre too.", "Densities of states are of both spins, and are converged to about 5%, except beside narrow peaks and in dips. Those at the Fermi level are averaged over about 0.1 eV, so beside a steep edge they take in its tail.", "The rest of the states lies in shells that aren't named, such as most elements' outer s, or in no orbital, as between the atoms. Most metals' empty p shells aren't projected on, so their neighbours' counts and shares take in part of that weight.", "These states are calculated without spin–orbit coupling, which would split Se 4p."], "structure": {"cell": {"a": 10.46, "b": 3.661, "c": 10.525, "beta": 118.37}, "sites": [["Co", "4i", 0.3328, 0, 0.6611], ["Pd", "2a", 0, 0, 0], ["Se", "4i", 0.11, 0, 0.4476], ["Se", "4i", 0.228, 0, 0.2347], ["Se", "4i", 0.4397, 0, 0.1252]], "relaxed_in": "r²SCAN+rVV10", "starting_structure": "a calculated one from the Alexandria database"}, "values": {"filled_shells": {"Co 3d": {"electrons_per_atom": 7.7, "centre_eV": -1.64, "lower_mark_eV": -3.8, "upper_mark_eV": -0.5}, "Pd 4d": {"electrons_per_atom": 8.7, "centre_eV": -3.89, "lower_mark_eV": -5.6, "upper_mark_eV": -1.9}, "Se 4p": {"electrons_per_atom": 4.3, "centre_eV": -3.45, "lower_mark_eV": -5.8, "upper_mark_eV": -0.8}}, "states_at_the_fermi_level_per_eV_per_atom": 0.33, "mean_states_per_eV_per_atom_in_ranges_from_the_fermi_level": {"−1.5 to 0 eV": 1.1, "−0.3 to 0 eV": 0.54, "0 to 0.3 eV": 0.29, "0 to 1.5 eV": 0.4}, "shares_at_the_fermi_level_percent": {"Se 4p": 60, "Co 3d": 31, "Pd 4d": 4, "the rest": 5}, "states_at_the_fermi_level_per_eV_per_atom_of_its_element": {"Co 3d": 0.46, "Pd 4d": 0.13, "Se 4p": 0.3}}, "ground_state": {"method": "r²SCAN+rVV10", "program": "our DFT code", "energy_above_hull_meV_per_atom": 72, "magnetic_order": "none"}, "notes_on_the_results": {"notes": ["Within 1.5 eV of the Fermi level the density of states, per eV and atom and averaged over about 0.1 eV, is highest (1.45) at −0.75 eV. It stays above half of that from −1.63 to −0.28 eV, which reaches beyond those 1.5 eV. Within 1.5 eV of the Fermi level it is lowest (0.17) at +0.55 eV."]}, "run_times": {"this_property": ["Our DFT code, r²SCAN+rVV10 single point with density of states (9 atoms, 11×11×11 k-mesh, 19×19×19 k-mesh for the density of states): 99 s on 16 vCPUs (AMD EPYC)."]}}